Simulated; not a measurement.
{"formula": "K2CdSeS", "space_group": "P2_1/m", "property": "spin–orbit splittings at the band edges", "method": {"name": "r²SCAN with spin–orbit coupling", "program": "dft", "known_error": "In our tests on 11 semiconductors with no atom heavier than tellurium, r²SCAN's split-off energies were typically 5% under the measured ones (in Carrier and Wei, arXiv:cond-mat/0403409), while its gaps are usually too narrow, and its spin splittings have had only one test against measurement (Sakano et al., arXiv:1205.3005)."}, "notes": ["The bands, and so the gap, were made self-consistent with spin–orbit coupling, with no atom moved.", "The crystal has an inversion, which with time reversal keeps every level twofold, so no band's spins are split.", "The remaining notes are on the crystal's structure and ground state.", "The gap in r²SCAN+rVV10 is typically 20 to 30% too narrow, by our tests."], "caution": "The crystal's structure or ground state is in some doubt; see the notes after the results.", "structure": {"cell": {"a": 7.253, "b": 4.507, "c": 9.274, "beta": 96.44}, "sites": [["K", "2e", 0.12, 0.25, 0.3553], ["K", "2e", 0.2364, 0.25, 0.927], ["Cd", "2e", 0.5315, 0.25, 0.6539], ["Se", "2e", 0.6793, 0.25, 0.3855], ["S", "2e", 0.7844, 0.25, 0.851]], "relaxed_in": "r²SCAN+rVV10", "starting_structure": "a calculated one from the Alexandria database"}, "values": {"r²SCAN_gap_without_the_coupling_eV": 1.94, "r²SCAN_gap_with_the_coupling_eV": 1.94, "valence_top_at": "Γ", "conduction_bottom_at": "Γ", "valence_spin_splitting_meV": 0, "valence_spin_splitting_coefficient_α_eV_Å": 0, "conduction_spin_splitting_meV": 0, "conduction_spin_splitting_coefficient_α_eV_Å": 0}, "ground_state": {"method": "r²SCAN+rVV10", "program": "dft", "energy_above_hull_meV_per_atom": 48, "magnetic_order": "none"}, "notes_on_the_results": {"notes": ["Without the coupling, neither edge is a threefold level that lies clear of the other bands, so no split-off energy is given.", "The remaining notes are on the crystal's structure and ground state.", "The crystal's relaxation moved far from the starting structure."]}, "run_times": {"this_property": ["r²SCAN single point, 2 runs (10 atoms): 9 s (36 k-points) and 24 s (120 k-points) on 4 vCPUs (Intel Xeon).", "r²SCAN single point with band energies (10 atoms, 36 k-points, bands at 92 k-points): 12 s on 16 vCPUs (Intel Xeon).", "r²SCAN single point with band energies (10 atoms, 36 k-points, bands at 5 k-points): 8 s on 4 vCPUs (Intel Xeon).", "r²SCAN+SOC single point with band energies (10 atoms, 36 k-points, with a search for the band edges over many further k-points): 16 s on 16 vCPUs (Intel Xeon).", "Together these used 10 vCPU-minutes."]}}